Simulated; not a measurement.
{"molecule": "AlH3(C2H4)", "what": "The cross section and rate for the ionisation of (ethylene)trihydridoaluminium by electrons, with its polarisability, in the gas", "formula": "C2H7Al", "ligands": {"C2H4": "ethylene"}, "about": "Each species is calculated as one molecule in vacuum, in its lowest form found. Molecules are chosen to fill series, and some have never been made.", "series": ["The ions of MH3(C2H4), in the gas", "The ions of Al(C2H4)X3, in the gas", "The ions of AlH3L (L neutral), in the gas"], "method": {"structure": "The lowest form found of the neutral, a singlet, from starts that the learned potential OrbMol-v2 proposed. It was relaxed in ωB97X-D3(BJ), in PySCF.", "cross_section": "The binary-encounter-Bethe (BEB) model of Kim and Rudd (Phys. Rev. A 50, 3954), a formula with no fitted constant, on the binding and kinetic energies of Hartree–Fock orbitals from PySCF 2.15.1. Those are in def2-TZVP. The level with the largest share (98%) of the orbital that ωB97X-D3(BJ)'s ion lacks is moved to ωB97M-V's vertical ionisation energy, as is any that lies above that, and the others keep Hartree–Fock's energies, which are often too deep. The rates depend strongly on those levels, so they're rougher than the peak. It's the total over all the ions that a collision gives, but leaves out excitation followed by autoionisation. Orbitals of like energies are listed together. Atoms beyond Ne have that basis uncontracted, and SBKJC core potentials, after Huo and Kim (Chem. Phys. Lett. 319, 576). Ionisation from those cores is left out.", "on_G₀W₀'s_levels": "The same sum, on ωB97X-D3(BJ)'s orbitals in that basis, with their binding energies from PySCF's G₀W₀ (density-fitted, by analytic continuation), and with no level moved. Each estimates a band of the photoelectron spectrum, without spin–orbit coupling, though beyond about 20 eV a real band often breaks up into satellites. Levels that DFT puts deeper than 40 eV only keep DFT's energies, and are marked so. A level's make-up is Löwdin's, in the free atoms' orbitals.", "dipole_and_polarisability": "ωB97M-V without its VV10 term, in PySCF, with all electrons in x2c-TZVPPall and diffuse functions. The polarisability is the electronic part alone, from the dipole in small static fields."}, "checks_against_measurements": ["On 13 measured peak cross sections of main-group molecules (etchants, CO2 and halides of Si, Ga, Ge and Sn), BEB on Hartree–Fock's levels is off by a mean of 1.54 Å² (20.6%), and it misses the limits that were set beforehand (20% in values, 50% in their differences, and 85% of those with the right sign). Its mean signed error is -9.8%, and its largest is 3.71 Å². Its differences between related molecules are 38% off, and 10 of the 11 that are clearly not zero have the right sign. On those 13, BEB on G₀W₀'s levels is off by 22.7%, and misses the limits too. On 7 more (alcohols, oxides of nitrogen and C2H2), which are too few to judge, the two are off by 12.5% and 20.6%, or 16.1% and 19.5% with a rough value for SiMe4.", "The rates, and the cross sections away from the peak, aren't checked.", "On 240 measured photoelectron bands up to 20 eV, of 50 small closed-shell molecules with no metal (matched in order), G₀W₀ is off by a mean of 0.24 eV (1.6%) and at most 1.0 eV, which passes the limit of 3% that was set beforehand. On 58 measured first bands of closed shells, many with heavy atoms, G₀W₀ is off by a mean of 0.15 eV (1.3%) and at most 0.5 eV, which passes the limit of 3% that was set beforehand. Radicals' aren't checked.", "On 16 measured polarisabilities (of hydrides, halides, three metallocenes and OsO4), ωB97M-V is off by a mean of 0.31 Å³ (3.6%), which passes the limit of 6% that was set beforehand, as do its trends. It had no case like this one, so this counts as unchecked."], "vertical_ionisation_energy_eV": {"ωB97M-V": 10.46, "PBE0-D3(BJ)": 10.21, "r²SCAN-D4": 10.06, "B2GP-PLYP-D3(BJ)": 10.44, "CCSD(T)": 10.6}, "Hartree–Fock_orbitals_[binding_eV,kinetic_eV,electrons]": [[11.1, 13.1, 4, "moved to the ionisation energy"], [11.6, 23.4, 2], [15.0, 28.9, 2], [15.3, 10.5, 2], [17.3, 34.6, 2], [18.8, 25.4, 2], [22.8, 33.9, 2], [29.7, 40.2, 2], [306.9, 435.9, 4]], "BEB_cross_section_Å²": {"12 eV": 0.61, "15 eV": 1.97, "20 eV": 4.34, "30 eV": 7.43, "50 eV": 9.5, "70 eV": 9.65, "100 eV": 9.06, "200 eV": 6.82, "500 eV": 3.85, "1000 eV": 2.3}, "its_peak": {"eV": 62, "Å²": 9.69}, "BEB_rate_coefficient_for_Maxwellian_electrons_m³_per_s": {"kT = 2 eV": {"value": 3.1e-16, "with_the_methods'_highest_and_lowest_ionisation_energies": [2.9e-16, 3.9e-16]}, "kT = 3 eV": {"value": 2.5e-15, "with_the_methods'_highest_and_lowest_ionisation_energies": [2.4e-15, 2.9e-15]}, "kT = 5 eV": {"value": 1.6e-14, "with_the_methods'_highest_and_lowest_ionisation_energies": [1.5e-14, 1.7e-14]}, "kT = 10 eV": {"value": 7.6e-14, "with_the_methods'_highest_and_lowest_ionisation_energies": [7.5e-14, 8.1e-14]}}, "on_G₀W₀'s_levels": {"G₀W₀_levels_[binding_eV,kinetic_eV,electrons,make-up]": [[10.8, 13.0, 4, "66% H 1s, 30% Al 3p"], [11.6, 24.5, 2, "66% C 2p"], [14.2, 29.3, 2, "51% C 2p, 47% H 1s"], [14.6, 11.7, 2, "37% H 1s, 35% Al 3s"], [16.0, 35.1, 2, "69% C 2p, 25% H 1s"], [17.5, 25.7, 2, "67% C 2p, 28% H 1s"], [20.7, 34.8, 2, "35% H 1s, 34% C 2s"], [25.9, 40.8, 2, "64% C 2s, 21% H 1s"], [280.9, 435.4, 4, "99% C 1s", "DFT's"]], "BEB_cross_section_Å²": {"12 eV": 0.459, "15 eV": 1.84, "20 eV": 4.37, "30 eV": 7.66, "50 eV": 9.82, "70 eV": 9.98, "100 eV": 9.37, "200 eV": 7.06, "500 eV": 3.98, "1000 eV": 2.38}, "its_peak": {"eV": 63, "Å²": 10.0}, "BEB_rate_coefficient_for_Maxwellian_electrons_m³_per_s": {"kT = 2 eV": 2.7e-16, "kT = 3 eV": 2.4e-15, "kT = 5 eV": 1.5e-14, "kT = 10 eV": 7.7e-14}, "agreement": "Its first level, at 10.77 eV, is 3% above ωB97M-V's vertical ionisation energy. Its peak is 3% above that on Hartree–Fock's levels, and its rate at kT = 3 eV is 7% below theirs."}, "in_ωB97M-V": {"dipole_moment_D": 2.83, "mean_polarisability_Å³": 8.91}, "atoms_in_ωB97X-D3(BJ)_Å": "Al 0.000 0.000 0.000; H 1.521 0.384 -0.256; H -0.694 0.455 1.356; H -0.928 -0.345 -1.244; C 0.502 -2.142 1.311; C 0.385 -2.533 0.037; H -0.321 -2.234 2.010; H 1.435 -1.743 1.696; H 1.219 -2.464 -0.655; H -0.537 -2.957 -0.344", "run_times": ["ωB97X-D3(BJ) relaxations of a neutral species, with its vibrations, and its single points in four functionals and with spin–orbit coupling, and its ions at that structure, its Hartree–Fock orbitals and its dipole in small fields, in PySCF (10 atoms): 480 s on 4 vCPUs (AMD EPYC).", "ωB97X-D3(BJ) single points of a neutral and its cation, with the neutral's Hartree–Fock orbitals and G0W0 levels, in PySCF (10 atoms): 27 s on 4 vCPUs (Intel Xeon)."]}